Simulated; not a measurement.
{"material": "La(111) on CaO(110) (rock salt structure)", "family": "metal films on oxides and halides", "design": {"metal": "La(111)", "substrate": "CaO(110)"}, "interface": "La(111) on CaO(110) (rock salt structure)", "metal_structure": "fcc", "model": "A clean film on a clean face, at 0 K. It is strained to a common cell with at least six of its atoms to a layer, and never to a smaller one or a multiple of that, even where the two lattices match, so it usually meets the face at many different sites. The work of adhesion is the work to part them, or twice the metal's surface energy if that is less. The contact angle follows from it by the Young–Dupré equation.", "method": "r²SCAN+rVV10 with PAW at 450 eV, in the DFT code. The learned potential PET-MAD searched for the face's reconstruction and the film's placing, and DFT relaxed the lowest that it found, with the ceramic's lower half held and the film's outer layers rigid. There is no dipole correction. Each material's crystal and surface energy, and an insulator's band edges, were calculated once beforehand, and aren't among this design's timed runs.", "check_against_measurements": {"summary": "The work of adhesion was compared with published wetting, mostly read at second hand (Harding 1970, Ogino 1973, Li 1992, Gladkikh 2015, and others). Nearly all is of liquid drops, whose works were divided by 0.78, the median ratio of the liquids' measured tensions to the calculated surface energies. On 46 pairs, changes were 0.73 J/m² off, against 0.84 for predicting none, but changes of substrate alone were no better than predicting none, and Fe, Co and Ni on silica came out about 1 J/m² too low. So the least change is supported only for a change of metal. A single contact angle, fitted to all pairs, does better, at 0.60. Pairs that reacted in the laboratory were left out, though some are allowed here, such as Ti on MgO. The angle was not scored, and the height and the barrier are unchecked. Three pairs that were found later, on Y₂O₃ and BaTiO₃, were missed by 0.4 to 0.6 J/m², and leave those figures nearly as they are. Only 16 of the listed crystals were compared, so the rest are unchecked, as are films of Sb, Bi and compounds.", "properties": {"work of adhesion": {"bar": "missed, with an error in a change of 0.73 J/m² where at most 0.45 was allowed, and 73% of signs right where 80% were needed", "least_change_taken_as_resolved": "0.8 J/m²"}}, "failed": {"a work of adhesion's change between two substrates": "an error in a change of 0.68 J/m², against a bar of 0.45 and 0.60 for predicting no change"}}, "caution": "Some of these results are doubtful; see the notes after them.", "work_of_adhesion_J_per_m2": 1.64, "work_to_part_J_per_m2": 1.64, "work_to_part_before_sides_relax_J_per_m2": 2.29, "work_to_part_by_PET_MAD_J_per_m2": 1.54, "given_back_as_sides_relax_J_per_m2": {"film": 0.51, "ceramic": 0.14}, "contact_angle_degrees": 22, "metal_surface_energy_J_per_m2": 0.85, "ceramic_surface_energy_mean_of_both_faces_J_per_m2": 1.89, "first_layer_above_highest_ceramic_atom_angstrom": 2.43, "first_layer_to_nearest_ceramic_atom": {"La–Ca": {"least_angstrom": 3.31, "mean_angstrom": 3.5, "film_atoms": 11, "film_atoms_near_the_least": 9, "near_means_within_angstrom": 0.35}, "La–O": {"least_angstrom": 2.45, "mean_angstrom": 3.1, "film_atoms": 11, "film_atoms_near_the_least": 8, "near_means_within_angstrom": 0.35}}, "in_the_top_angstrom_of_a_cell_of_the_bare_face": "1 Ca and 1 O", "area_angstrom2": 129.2, "film_principal_strains": [0.0284, -0.0356], "angle_as_laid_between_film_shortest_in_plane_bond_and_face_shortest_repeat_degrees": 13.3, "k_mesh": [3, 2, 1], "electron_barrier_with_HSE06_edges_eV": 1.13, "ceramic_HSE06_gap_on_its_mesh_eV": 5.31, "barrier_range_over_the_middle_atoms_eV": 0.49, "barrier_definition": "The bulk's HSE06 conduction edge, lined up on the electrostatic potential at the slab's middle atoms, less the slab's r²SCAN+rVV10 Fermi level. The range is the span of those atoms' line-ups. That span is between single sites of a thin, relaxed slab, and isn't the mean's error. In 173 test designs the innermost atoms alone moved the mean by at most about 0.25 eV.", "bulk_HSE06_and_r2SCAN_edges_seconds_on_16_CPUs": 8, "structure_relaxed_by_PET_MAD": {"cell_angstrom": [[0.0, 9.559, 0.0], [-13.519, 0.0, 0.0], [0.0, 0.0, 29.187]], "elements": ["Ca", "Ca", "Ca", "Ca", "Ca", "Ca", "Ca", "Ca", "O", "O", "O", "O", "O", "O", "O", "O", "Ca", "Ca", "Ca", "Ca", "Ca", "Ca", "Ca", "Ca", "O", "O", "O", "O", "O", "O", "O", "O", "Ca", "Ca", "Ca", "Ca", "Ca", "Ca", "Ca", "Ca", "O", "O", "O", "O", "O", "O", "O", "O", "Ca", "Ca", "Ca", "Ca", "Ca", "Ca", "Ca", "Ca", "O", "O", "O", "O", "O", "O", "O", "O", "Ca", "Ca", "Ca", "Ca", "Ca", "Ca", "Ca", "Ca", "O", "O", "O", "O", "O", "O", "O", "O", "La", "La", "La", "La", "La", "La", "La", "La", "La", "La", "La", "La", "La", "La", "La", "La", "La", "La", "La", "La", "La", "La", "La", "La", "La", "La", "La", "La", "La", "La", "La", "La", "La", "La", "La", "La", "La", "La", "La", "La", "La", "La", "La", "La"], "positions_angstrom": [[-8.452, 2.391, 5.5], [-8.452, 7.17, 5.5], [-5.073, 2.391, 5.5], [-5.073, 7.17, 5.5], [-1.693, 2.391, 5.5], [-1.693, 7.17, 5.5], [-11.832, 2.391, 5.5], [-11.832, 7.17, 5.5], [-8.449, 9.559, 5.531], [-8.449, 4.779, 5.531], [-5.069, 9.559, 5.531], [-5.069, 4.779, 5.531], [-1.689, 9.559, 5.531], [-1.689, 4.779, 5.531], [-11.828, 9.559, 5.531], [-11.828, 4.779, 5.531], [-10.138, 9.558, 7.042], [-10.138, 4.778, 7.042], [-6.759, 9.558, 7.042], [-6.759, 4.778, 7.042], [-3.379, 9.558, 7.042], [-3.379, 4.778, 7.042], [-13.518, 9.558, 7.042], [-13.518, 4.778, 7.042], [-10.14, 2.39, 7.043], [-10.14, 7.17, 7.043], [-6.76, 2.39, 7.043], [-6.76, 7.17, 7.043], [-3.38, 2.39, 7.043], [-3.38, 7.17, 7.043], [-0.001, 2.39, 7.043], [-0.001, 7.17, 7.043], [-8.45, 2.39, 8.796], [-8.45, 7.17, 8.796], [-5.07, 2.39, 8.796], [-5.07, 7.17, 8.796], [-1.69, 2.39, 8.796], [-1.69, 7.17, 8.796], [-11.829, 2.39, 8.796], [-11.829, 7.17, 8.796], [-8.45, 0.0, 8.796], [-8.45, 4.78, 8.796], [-5.07, 0.0, 8.796], [-5.07, 4.78, 8.796], [-1.69, 0.0, 8.796], [-1.69, 4.78, 8.796], [-11.829, 0.0, 8.796], [-11.829, 4.78, 8.796], [-10.137, -0.011, 10.473], [-10.143, 4.778, 10.485], [-6.765, -0.016, 10.474], [-6.758, 4.792, 10.48], [-3.383, 0.004, 10.476], [-3.37, 4.781, 10.47], [-13.523, -0.02, 10.484], [-13.521, 4.798, 10.462], [-10.106, 2.383, 10.482], [-10.181, 7.165, 10.525], [-6.741, 2.389, 10.503], [-6.768, 7.167, 10.508], [-3.411, 2.392, 10.502], [-3.36, 7.174, 10.518], [-0.015, 2.381, 10.461], [-0.007, 7.174, 10.551], [-8.372, 2.39, 12.119], [-8.536, 7.153, 12.128], [-5.124, 2.386, 12.143], [-5.046, 7.162, 12.096], [-1.709, 2.396, 12.056], [-1.688, 7.175, 12.189], [-11.828, 2.374, 12.007], [-11.852, 7.155, 12.247], [-8.439, 9.544, 12.213], [-8.451, 4.763, 12.21], [-5.052, 9.539, 12.252], [-5.016, 4.818, 12.219], [-1.744, 9.62, 12.253], [-1.684, 4.737, 12.222], [-11.824, 9.599, 12.232], [-11.871, 4.716, 12.201], [-10.077, 9.879, 14.208], [-6.938, 14.776, 14.338], [-6.637, 11.957, 15.698], [-13.421, 9.842, 14.317], [-10.321, 7.06, 15.696], [-10.149, 13.801, 14.288], [-16.835, 9.784, 14.294], [-14.413, 7.16, 15.688], [-13.54, 14.077, 14.156], [-20.226, 9.2, 14.232], [-17.128, 14.128, 14.266], [-8.751, 10.93, 17.632], [-7.485, 7.834, 17.447], [-5.695, 13.958, 17.92], [-12.07, 12.115, 17.201], [-11.511, 8.847, 17.812], [-9.293, 14.492, 17.87], [-15.937, 13.006, 16.994], [-14.81, 9.524, 17.939], [-13.207, 15.142, 17.958], [-18.315, 10.135, 17.851], [-17.443, 6.974, 17.13], [-7.841, 14.537, 20.667], [-6.612, 11.061, 20.667], [-5.383, 7.584, 20.667], [-11.528, 15.406, 20.667], [-10.299, 11.93, 20.667], [-9.07, 8.453, 20.667], [-15.215, 16.275, 20.667], [-13.986, 12.799, 20.667], [-12.757, 9.322, 20.667], [-17.673, 13.668, 20.667], [-16.444, 10.192, 20.667], [-8.66, 10.481, 23.687], [-7.431, 16.564, 23.687], [-6.202, 13.088, 23.687], [-12.347, 11.35, 23.687], [-11.118, 7.874, 23.687], [-9.889, 13.957, 23.687], [-16.034, 12.219, 23.687], [-14.805, 8.743, 23.687], [-13.576, 14.826, 23.687], [-18.492, 9.612, 23.687], [-17.263, 15.695, 23.687]]}, "structure_relaxed_by_DFT": {"cell_angstrom": [[0.0, 9.559, 0.0], [-13.519, 0.0, 0.0], [0.0, 0.0, 29.187]], "elements": ["Ca", "Ca", "Ca", "Ca", "Ca", "Ca", "Ca", "Ca", "O", "O", "O", "O", "O", "O", "O", "O", "Ca", "Ca", "Ca", "Ca", "Ca", "Ca", "Ca", "Ca", "O", "O", "O", "O", "O", "O", "O", "O", "Ca", "Ca", "Ca", "Ca", "Ca", "Ca", "Ca", "Ca", "O", "O", "O", "O", "O", "O", "O", "O", "Ca", "Ca", "Ca", "Ca", "Ca", "Ca", "Ca", "Ca", "O", "O", "O", "O", "O", "O", "O", "O", "Ca", "Ca", "Ca", "Ca", "Ca", "Ca", "Ca", "Ca", "O", "O", "O", "O", "O", "O", "O", "O", "La", "La", "La", "La", "La", "La", "La", "La", "La", "La", "La", "La", "La", "La", "La", "La", "La", "La", "La", "La", "La", "La", "La", "La", "La", "La", "La", "La", "La", "La", "La", "La", "La", "La", "La", "La", "La", "La", "La", "La", "La", "La", "La", "La"], "positions_angstrom": [[-8.452, 2.391, 5.5], [-8.452, 7.17, 5.5], [-5.073, 2.391, 5.5], [-5.073, 7.17, 5.5], [-1.693, 2.391, 5.5], [-1.693, 7.17, 5.5], [-11.832, 2.391, 5.5], [-11.832, 7.17, 5.5], [-8.449, 9.559, 5.531], [-8.449, 4.779, 5.531], [-5.069, 9.559, 5.531], [-5.069, 4.779, 5.531], [-1.689, 9.559, 5.531], [-1.689, 4.779, 5.531], [-11.828, 9.559, 5.531], [-11.828, 4.779, 5.531], [-10.138, 9.558, 7.042], [-10.138, 4.778, 7.042], [-6.759, 9.558, 7.042], [-6.759, 4.778, 7.042], [-3.379, 9.558, 7.042], [-3.379, 4.778, 7.042], [-13.518, 9.558, 7.042], [-13.518, 4.778, 7.042], [-10.14, 2.39, 7.043], [-10.14, 7.17, 7.043], [-6.76, 2.39, 7.043], [-6.76, 7.17, 7.043], [-3.38, 2.39, 7.043], [-3.38, 7.17, 7.043], [-0.001, 2.39, 7.043], [-0.001, 7.17, 7.043], [-8.45, 2.39, 8.796], [-8.45, 7.17, 8.796], [-5.07, 2.39, 8.796], [-5.07, 7.17, 8.796], [-1.69, 2.39, 8.796], [-1.69, 7.17, 8.796], [-11.829, 2.39, 8.796], [-11.829, 7.17, 8.796], [-8.45, 0.0, 8.796], [-8.45, 4.78, 8.796], [-5.07, 0.0, 8.796], [-5.07, 4.78, 8.796], [-1.69, 0.0, 8.796], [-1.69, 4.78, 8.796], [-11.829, 0.0, 8.796], [-11.829, 4.78, 8.796], [-10.142, 0.001, 10.478], [-10.139, 4.785, 10.483], [-6.761, -0.013, 10.457], [-6.75, 4.803, 10.481], [-3.381, 0.013, 10.487], [-3.362, 4.786, 10.474], [-13.528, -0.006, 10.488], [-13.518, 4.799, 10.47], [-10.119, 2.395, 10.432], [-10.162, 7.172, 10.476], [-6.734, 2.398, 10.454], [-6.754, 7.171, 10.45], [-3.392, 2.399, 10.464], [-3.365, 7.182, 10.478], [-0.004, 2.393, 10.436], [-0.002, 7.179, 10.5], [-8.372, 2.41, 12.076], [-8.508, 7.183, 12.102], [-5.096, 2.372, 12.113], [-5.034, 7.186, 12.088], [-1.692, 2.404, 12.066], [-1.689, 7.204, 12.159], [-11.808, 2.386, 12.017], [-11.827, 7.176, 12.204], [-8.424, 9.568, 12.145], [-8.443, 4.778, 12.159], [-5.094, 9.559, 12.173], [-5.009, 4.836, 12.183], [-1.733, 9.631, 12.185], [-1.673, 4.766, 12.162], [-11.835, 9.594, 12.173], [-11.856, 4.744, 12.187], [-9.965, 9.941, 14.225], [-6.937, 14.792, 14.262], [-6.644, 12.013, 15.697], [-13.322, 9.794, 14.272], [-10.252, 7.183, 15.687], [-10.138, 13.85, 14.243], [-16.728, 9.81, 14.372], [-14.381, 7.251, 15.71], [-13.564, 14.175, 14.142], [-20.158, 9.25, 14.131], [-17.172, 14.153, 14.208], [-8.783, 11.058, 17.702], [-7.288, 7.852, 17.376], [-5.782, 14.082, 17.971], [-12.075, 12.022, 17.099], [-11.366, 8.901, 17.945], [-9.511, 14.51, 17.986], [-15.924, 13.032, 17.157], [-14.731, 9.793, 18.038], [-13.167, 15.167, 17.993], [-18.139, 10.296, 17.894], [-17.439, 6.999, 17.056], [-7.887, 14.44, 20.778], [-6.658, 10.963, 20.778], [-5.429, 7.487, 20.778], [-11.574, 15.309, 20.778], [-10.345, 11.832, 20.778], [-9.116, 8.356, 20.778], [-15.261, 16.178, 20.778], [-14.032, 12.702, 20.778], [-12.803, 9.225, 20.778], [-17.72, 13.57, 20.778], [-16.49, 10.094, 20.778], [-8.707, 10.384, 23.798], [-7.478, 16.467, 23.798], [-6.249, 12.991, 23.798], [-12.394, 11.253, 23.798], [-11.165, 7.777, 23.798], [-9.936, 13.86, 23.798], [-16.081, 12.122, 23.798], [-14.852, 8.646, 23.798], [-13.623, 14.729, 23.798], [-18.539, 9.515, 23.798], [-17.31, 15.598, 23.798]]}, "notes_on_the_results": {"warnings": ["The first layer's atoms have moved sideways against one another by 1.0 Å in rms, so that layer has turned or rearranged under the rest of the film, and the results are for that structure. In PET-MAD this placing takes 1.54 J/m² to part, against a median of 1.53 for all 16."]}, "run_times": ["search of a film's placings with PET-MAD (124 atoms): 93 s on 16 vCPUs (AMD EPYC).", "r²SCAN+rVV10 relaxation of a slab, 6 runs (44 to 124 atoms): 46 to 2,355 s each on 16 vCPUs (AMD EPYC, Intel Xeon).", "r²SCAN+rVV10 levels of a slab (124 atoms): 188 s on 16 vCPUs (AMD EPYC)."]}